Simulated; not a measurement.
{"property": "capture of carriers at a defect's level", "host": "bixbyite Sc₂O₃", "formula": "Sc2O3", "space_group": "Ia-3", "defect": "Zr on a site of Sc", "symbol": "Zr_Sc", "level": "(0/-1)", "lies_on": "site 2 of Sc's 2 kinds (6 O at a mean 2.12 Å in the crystal)", "series": ["Capture at the levels of Zr_Sc in bixbyite Sc₂O₃", "Capture at the (0/-1) level of Zr_Sc in bixbyite Sc₂O₃, alone and with a neighbouring defect", "Capture at the (0/-1) level of defects on a site of Sc in bixbyite Sc₂O₃", "Capture at the (0/-1) level of Zr on a cation's site, in several hosts"], "method": "Every value is calculated by DFT, and not measured, in our plane-wave PAW DFT code. Each is under its method's name: the screened hybrid HSE06; DD-r²SCAN, which is r²SCAN with a share of 1/ε∞ = 0.235 of unscreened exact exchange; the middle-range hybrid HISS; or plain r²SCAN, whose gap is too narrow. The cell has 160 sites, on r²SCAN's lattice, with one mean-value k-point and smooth cutoffs centred on 510 eV (HSE06 and HISS) and 540 eV (DD-r²SCAN and r²SCAN). Each charge's start came from a search of many sites, shapes and spins in r²SCAN and HSE06, on an earlier build. HSE06 relaxed those starts. To find two states that a downhill path joins, one charge's structure is then given the other charge and relaxed. Each method relaxed both states at those spins, and followed each along the line through the minima, with closed shells kept unpolarised. Lower electronic states were searched for at both minima's structures, and not at the other points. The points take a looser SCF tolerance than the default, which moved a test's energy by under 0.2 meV. Where the carrier leaves its orbital on the defect, the difference of the two curves is extended as a straight line. Levels have Kumagai and Oba's correction (Phys. Rev. B 89, 195205), and count from that method's own band edges. The ions beyond the cell are added, as a second vibration that a point charge displaces, to the relaxation energies, Huang–Rhys factors, light, barriers and cross-sections. Cross-sections follow Alkauskas, Yan and Van de Walle (Phys. Rev. B 90, 075202), on each method's anharmonic curves. All take HSE06's electron–phonon coupling with the bands within 26 meV of the edge, uncorrected for the cell's charge, and a point charge's Sommerfeld factor at HSE06's harmonic mean mass. That analysis is by our own code. There is no spin–orbit coupling, dispersion term, vibrational entropy or narrowing of the gap by vibrations.", "lab_check": {"result": "This kind missed most of the marks that were set before it was compared with measurements. Only its levels passed. The figures are HSE06's, mostly for Si, Ge and GaN, and no gate oxide or silicon nitride was checked.", "levels": "Passed in HSE06 and DD-r²SCAN, and missed in the other two. 55 of 57 were found, and missed by 0.13 eV on average (10% of the gap), and by up to 0.67. DD-r²SCAN's missed by 0.13, HISS's by 0.18 and r²SCAN's by 0.28. Differences within a host missed by 0.14 eV, which is 90% of their mean size, though those over 0.2 eV had the right sign in 93% of pairs. The only three in oxides (Ga₂O₃ and ZnO) were all about 0.4 eV too shallow (34 to 71% of their depth). HSE06's gaps of GaN and AlN are 8% too narrow, and the other hybrids' 5 to 16% too wide. Oxides' gaps may be further off.", "relaxation_energies": "Missed. 20 were too large by 0.17 eV on average (53% of the measured mean), as an offset and not a factor, and the other hybrids' were larger still. In GaN about 0.07 eV of that comes from how the measured ones are defined. Changes within a host were good to 28%, and those over 0.1 eV had the right sign in 96% of pairs. Ten phonon energies were 37% too low, largely as they leave out the ions beyond the cell.", "light": "Missed. All 16 energies were too low, by 0.45 eV on average (17%; DD-r²SCAN's missed by 12% and HISS's by 11%) and by up to 1.3 in ZnO, though changes over 0.2 eV within a host all had the right sign. Ten widths in GaN were within 11% on average, but their order was unreliable.", "cross_sections": "Missed badly. 30 of 44 got a value. The 16 that release under three times their relaxation energy were off by a median factor of 10, and by up to 10⁵. The other 14 were off by a median factor of about 6,000, and by up to 10¹⁰ or more, nearly all too low, as were all 7 at attractive centres.", "barriers": "Missed. The cross-sections' own had a value for only 11, which missed by 0.02 eV on average, or as much as their size. Of the 16 classical barriers on the curves, 8 were under 0.1 eV, and the rest were 0.12 to 2.3 eV. So a high barrier or a small cross-section here doesn't show that the real capture is slow."}, "known_error": "A random sample, of 69 levels of 25 defects, was repeated in HSE06 in a cell about twice as large, at one k-point. In gaps over 2 eV the levels moved by 0.3% of the gap on average, the relaxation energies by 1.5% of their mean and the barriers by 5% of theirs. In narrower gaps those were 1.3%, 7% and 27%, the last mostly in a few cases. Cross-sections typically moved under twofold, but at worst by over 10⁵ (in Ge). By the later, fuller set of those repeats, about one in nine distances between the minima, and one in seven Huang–Rhys factors, moved by 10% or more. Searching 26 crossings in all coordinates changed their barriers by about 20% of their mean, and lowered 5 by over 0.1 eV. In a small cell, VASP's HSE06 repeated 172 sums of the two relaxation energies to 0.3% of their mean in the wider gaps, and to 0.5% in the narrower. In one more it ended in another electronic state, and was 55% higher. A barrier that rests on an extended curve is rough. Searching 61 defects again, with three times the random moves, found a lower state at 7 of their 183 stable charges (4%).", "definitions": "Q is the mass-weighted distance along the straight line from the higher charge's minimum (x = 0) to the lower's (x = 1). A charge's relaxation energy is its energy at the other's structure above its own minimum. Its phonon energy is from the cell's curvature along Q about that minimum, and its Huang–Rhys factor counts the phonons in its relaxation. A barrier on the curves is the least classical energy at which the two states meet, with the carrier at its band's edge. Tunnelling or a crossing off the line can make a real activation energy far lower, and a repulsive centre's field adds to it. Marcus's is (released − λ)²/4λ, for the mean relaxation energy λ, where the two are within twofold. A capture is inverted if it releases more than the final charge's relaxation energy. Light's energies are vertical ones, between the level and that band's edge. They're given where they lie in the gap and both charges keep the carrier on the defect, and don't show that it glows. A width is at half height, for a Gaussian. It takes one vibration along the line for all those in the cell, and so is narrower than they would give wherever soft and stiff ones both take part. A cross-section is for direct capture by many phonons alone, into one final structure, and is the coefficient over √(3kT/m), with the density-of-states mass. It leaves out capture through excited or hydrogen-like states, other vibrations, Auger capture and light, so a real one can be far larger. The carrier is taken to be in its band, though many oxides trap holes by themselves. A host's atom between the sites, with an empty site beside it, has sometimes just swung aside by about 1 Å, with its bonds whole. A small v is a vacancy.", "notes_with_values_in_HSE06_unless_they_name_another_method": ["Some of these results are doubtful; see the notes after them."], "band_gap_eV": {"HSE06": 5.71, "DD-r²SCAN": 6.71, "HISS": 6.65, "r²SCAN": 4.44}, "level_above_valence_band_eV": {"HSE06": 5.19, "DD-r²SCAN": 5.83, "HISS": 5.96, "r²SCAN": 4.38}, "distance_between_the_minima_u½Å": {"HSE06": 2.02, "DD-r²SCAN": 1.99, "HISS": 2.01, "r²SCAN": 1.89}, "longest_move_of_an_atom_Å": {"HSE06": 0.13, "DD-r²SCAN": 0.13, "HISS": 0.13, "r²SCAN": 0.12}, "part_of_each_relaxation_energy_from_ions_beyond_the_cell_eV": 0.29, "states": [{"charge": 0, "net_spin_μB": 1, "structure_in_HSE06": "One Zr lies on a 6-fold site of Sc, with 6 O at 2.07 to 2.22 Å.", "relaxation_energy_eV": {"HSE06": 1.05, "DD-r²SCAN": 1.08, "HISS": 1.13, "r²SCAN": 0.93}, "phonon_energy_meV": {"HSE06": 39, "DD-r²SCAN": 41, "HISS": 41, "r²SCAN": 38}, "Huang_Rhys_factor": {"HSE06": 23.0, "DD-r²SCAN": 23.0, "HISS": 24.0, "r²SCAN": 20.0}}, {"charge": -1, "net_spin_μB": 0, "structure_in_HSE06": "One Zr lies on a 6-fold site of Sc, with 6 O at 2.07 to 2.39 Å.", "relaxation_is_a_rough_one_from_an_extended_curve_in": "r²SCAN", "relaxation_energy_eV": {"HSE06": 0.92, "DD-r²SCAN": 0.97, "HISS": 1.01, "r²SCAN": 0.73}, "phonon_energy_meV": {"HSE06": 39, "DD-r²SCAN": 40, "HISS": 41, "r²SCAN": 37}, "Huang_Rhys_factor": {"HSE06": 20.0, "DD-r²SCAN": 20.0, "HISS": 21.0, "r²SCAN": 15.0}}], "electron_capture": {"reaction": "Zr_Sc(0) + e⁻ → Zr_Sc(-1)", "centre": "neutral", "energy_released_eV": {"HSE06": 0.52, "DD-r²SCAN": 0.88, "HISS": 0.69, "r²SCAN": 0.05}, "barrier_on_the_curves_eV": {"HSE06": 0.05, "DD-r²SCAN": 0.0, "HISS": 0.03}, "Marcus's_barrier_eV": {"HSE06": 0.06, "DD-r²SCAN": 0.0, "HISS": 0.03, "r²SCAN": 0.18}, "absorbed_light_that_frees_the_carrier_eV": {"HSE06": 1.57, "DD-r²SCAN": 1.97, "HISS": 1.82, "r²SCAN": 0.98}, "direct_multiphonon_cross_section_at_300_K_cm²": {"HSE06": 4.8e-16, "DD-r²SCAN": 2.8e-15, "HISS": 1e-15, "r²SCAN": 2.4e-18}, "its_range_among_the_hybrids_in_decades": 0.8, "in_HSE06": {"coupling_eV_per_u½Å": 0.017, "coupling_taken_at": "Zr_Sc(-1)", "Sommerfeld_factor_at_300_K": 1.0, "coefficient_at_300_K_cm³_per_s": 5.4e-09, "cross_section_cm²": {"150 K": 5.2e-16, "450 K": 4.8e-16}, "its_activation_energy_near_300_K_eV": 0.0}}, "hole_capture": {"reaction": "Zr_Sc(-1) + h⁺ → Zr_Sc(0)", "centre": "attractive", "energy_released_eV": {"HSE06": 5.19, "DD-r²SCAN": 5.83, "HISS": 5.96, "r²SCAN": 4.38}, "barrier_on_the_curves_eV": {"HSE06": "over 2.5", "DD-r²SCAN": "over 2.5", "HISS": "over 2.5", "r²SCAN": "over 2.5"}, "Marcus's_barrier_eV": {"HSE06": "over 2.5", "DD-r²SCAN": "over 2.5", "HISS": "over 2.5", "r²SCAN": "over 2.5"}, "emitted_light_eV": {"HSE06": 4.14, "DD-r²SCAN": 4.74, "HISS": 4.84, "r²SCAN": 3.45}, "its_width_at_0_K_eV": {"HSE06": 0.56, "DD-r²SCAN": 0.57, "HISS": 0.58, "r²SCAN": 0.54}, "doubts_on_the_cross_section": "In HSE06 the capture releases over three times its relaxation energy, where one vibration gives far too little, and other routes usually take over. The coupling along the line is very weak, as it is where symmetry forbids it, so other vibrations, or a band just past the edge, may carry the capture. An attractive centre often captures much faster through its hydrogen-like states.", "direct_multiphonon_cross_section_at_300_K_cm²": {"HSE06": "under 1e-24", "DD-r²SCAN": "under 1e-24", "HISS": "under 1e-24", "r²SCAN": "under 1e-24"}, "in_HSE06": {"coupling_eV_per_u½Å": 0.0026, "coupling_taken_at": "Zr_Sc(-1)", "Sommerfeld_factor_at_300_K": 13.0}}, "agreement_between_methods": {"the_level_lies": {"in the gap's upper half": "HSE06, DD-r²SCAN, HISS and r²SCAN"}, "the_lower_barrier_on_the_curves_is": {"the electron's": "HSE06, DD-r²SCAN, HISS and r²SCAN"}, "the_electron's_capture_is": {"not inverted": "HSE06, DD-r²SCAN, HISS and r²SCAN"}, "the_hole's_capture_is": {"inverted": "HSE06, DD-r²SCAN, HISS and r²SCAN"}, "range_of_λ_among_the_hybrids_as_percent_of_its_mean": 8}, "atoms_in_HSE06": {"orbital_that_takes_the_carrier": "By Löwdin's projections at x = 0.5 and one k-point, which can make like atoms differ, it has 30% on Zr1 (mostly d), 19% on Sc2 (mostly d), 18% on Sc1 (mostly d) and 12% on Sc3 (mostly d), and 2% on the half of the atoms that is furthest from the defect.", "bonds_and_near_distances_that_change_most_Å_from_0_to_-1": ["O11–Sc2 2.218 → 2.400", "O6–Zr1 2.222 → 2.387", "Sc1–O9 2.220 → 2.378", "Sc3–O10 2.120 → 2.188", "Sc3–O8 2.142 → 2.203", "Sc3–O7 2.151 → 2.211"], "columns": "atom | place at x = 0, in Å from the defect's middle | move to x = 1, in Å | moments at x = 0 and 1, in μB | Bader charges likewise", "nearest_atoms": ["Zr1 | 0.00 0.00 0.00 | -0.06 -0.05 0.08 | 0.30 0.00 | 2.38 1.99", "O1 | -0.97 -1.48 -1.09 | 0.02 0.01 -0.06 | 0.02 0.00 | -1.44 -1.44", "O2 | 1.28 -1.47 0.74 | 0.05 0.02 -0.04 | 0.04 0.00 | -1.45 -1.43", "O3 | -1.49 0.87 1.17 | -0.04 0.05 0.02 | 0.04 0.00 | -1.44 -1.42", "O4 | 1.22 1.19 1.30 | -0.01 0.00 0.00 | 0.00 0.00 | -1.43 -1.44", "O5 | -1.08 1.19 -1.47 | -0.01 0.00 0.02 | 0.00 0.00 | -1.43 -1.43", "O6 | 1.59 0.73 -1.37 | 0.04 0.03 -0.03 | 0.01 0.00 | -1.43 -1.43", "Sc1 | -2.29 -0.37 2.67 | 0.09 -0.06 -0.06 | 0.16 0.00 | 2.08 1.99", "Sc2 | 0.41 -2.69 2.28 | -0.06 0.09 -0.07 | 0.16 0.00 | 2.08 1.98", "Sc3 | -2.35 -2.75 -0.08 | 0.07 0.07 0.06 | 0.07 0.00 | 2.13 2.06", "O7 | -3.65 -1.82 -1.51 | 0.01 0.02 0.00 | 0.00 0.00 | -1.43 -1.43", "O8 | -1.42 -4.15 -1.41 | 0.02 0.00 0.00 | 0.00 0.00 | -1.43 -1.43", "O9 | -3.65 1.21 3.41 | -0.02 0.03 0.02 | 0.00 0.00 | -1.43 -1.43", "O10 | -3.75 -4.05 0.83 | 0.00 0.01 0.02 | 0.00 0.00 | -1.43 -1.43", "O11 | 1.16 -4.05 3.86 | 0.03 -0.03 0.04 | 0.00 0.00 | -1.43 -1.42"]}, "curves_in_HSE06": {"columns": "x | Q in u½Å | the cell's energy in eV above its own minimum, of Zr_Sc(0) | of Zr_Sc(-1). Brackets mark a point that the curve leaves out, as one charge's electrons are changing their state there or before it, and a dash one that wasn't obtained.", "points": ["-2.10 | -4.23 | (2.219) | –", "-0.90 | -1.82 | (0.553) | (1.277)", "-0.43 | -0.87 | 0.137 | (1.075)", "0.00 | 0.00 | 0.000 | 0.636", "0.25 | 0.50 | 0.047 | 0.376", "0.50 | 1.01 | 0.190 | 0.173", "0.75 | 1.51 | 0.430 | 0.044", "1.00 | 2.02 | 0.767 | 0.000", "1.45 | 2.92 | 1.620 | 0.151", "1.89 | 3.80 | 2.778 | 0.613", "2.32 | 4.68 | 4.264 | 1.412", "2.77 | 5.58 | 6.142 | 2.613"]}, "host_crystal": {"primitive_cell_Å": ["4.9169 4.9169 4.9169", "4.9169 -4.9169 -4.9169", "-4.9169 4.9169 -4.9169"], "supercell_matrix": [[1, 2, 1], [-2, -1, -1], [-1, 0, 1]], "nearest_image_Å": 13.9, "means_over_directions_in_r²SCAN": {"optical_permittivity": 4.26, "static_permittivity": 15.6, "mean_longitudinal_optical_phonon_meV": 87}, "masses_of_one_band_and_valley_in_HSE06": {"electron": {"density_of_states": 1.1, "harmonic_mean": 1.1}, "hole": {"density_of_states": 6.8, "harmonic_mean": 1.6}}}, "notes_on_the_results": {"notes_with_values_in_HSE06_unless_they_name_another_method": ["Zr_Sc(0) is never the lowest charge (a negative U), by at least 0.02 eV: +1 and -1 are equal at 5.21 eV from the valence band's edge."]}, "run_times": ["HSE06 relaxation and search for lower electronic states in our DFT code, 3 runs (160 atoms): 28 to 33 s each on one H100.", "HSE06 in our DFT code: both charges' relaxations, the points of both curves, and the searches for lower electronic states (160 atoms): 225 s on one H100.", "HSE06 relaxation of the perfect supercell, and band edges in the primitive cell, in our DFT code (160 atoms): 14 s on one H100.", "HSE06 electron–phonon couplings with the band edges in our DFT code (160 atoms): 68 s on one H100.", "DD-r²SCAN in our DFT code: both charges' relaxations, the points of both curves, and the searches for lower electronic states (160 atoms): 392 s on one H100.", "DD-r²SCAN relaxation of the perfect supercell, and band edges in the primitive cell, in our DFT code (160 atoms): 17 s on one H100.", "HISS in our DFT code: both charges' relaxations, the points of both curves, and the searches for lower electronic states (160 atoms): 273 s on one H100.", "HISS relaxation of the perfect supercell, and band edges in the primitive cell, in our DFT code (160 atoms): 27 s on one H100.", "r²SCAN in our DFT code: both charges' relaxations, the points of both curves, and the searches for lower electronic states (160 atoms): 1,365 s on 32 vCPUs (AMD EPYC 9755).", "r²SCAN relaxation of the perfect supercell, and band edges in the primitive cell, in our DFT code (160 atoms): 42 s on 32 vCPUs (AMD EPYC)."]}